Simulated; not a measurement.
{"series": "Guests put into the same voids of amorphous Hf₄₁Si₁₁N₄₈, in which only the guest changes", "guest": "Sn", "host": "amorphous Hf₄₁Si₁₁N₄₈", "what": "One extra Sn atom, put in turn into each cell's roomiest void and the roomiest that lies 4.5 Å or more from that, and the lowest way that was found out of the place in which it comes to rest. That can be the site of a host atom, which it has pushed away. These are single hops, often uphill or with neighbours moving too, and not a path across the film.", "method": "Plane-wave PAW DFT in our DFT code, in neutral cells at the host's own lattice, with a Gaussian smearing of 0.1 eV and no vibrational terms. r²SCAN relaxed the atoms to about 0.025 eV/Å, and ran climbing-image elastic bands to 0.06, at the one k-point (¼, ¼, ¼) and without the program's default test that a top has only one unstable direction. Its energies are single points with a search for lower electronic states, on a shifted 2×2×2 mesh, with a smooth cutoff centred on 510 eV, and are extrapolated to no smearing. PBEsol and RPBE have the same structures, scaled to the host's volume in that functional, with no relaxation or search of their own, so a very low barrier can come out negative. They start from r²SCAN's state, or for a foreign guest from V to Ni afresh, with a moment on it.", "search": "The learned potential PET-MAD-S 1.6 let the guest fall, up to six times, to any lower state that it found within 2 Å or behind a barrier under 0.3 eV. It then pulled it in up to 16 directions until it rested in a well 2 Å or more away, and relaxed up to six of those paths. r²SCAN ran up to four of the lowest. From r²SCAN's start, another learned potential then made bands to up to 32 points around the guest, and r²SCAN ran up to three of the lowest. Where r²SCAN met a lower start, both searches proposed again from there, for up to six rounds in all. r²SCAN's lowest band from the last start that moves the guest 1.8 Å or more is given, with any that ends in a well preferred. In 2 of the voids a like guest's result pointed to a much lower path or site, so its path, or its whole structure with this guest in its place, was tried too, with more rounds from any lower start. ", "definitions": "The solution energy is the cell's with the guest, less the host's and that of an atom of the guest's element. Where the host relaxed to a lower state once the guest was taken out, that state is the reference (host_settled_by_eV). The barrier is the path's top over its start, and the top over the element is the sum of those two. Any settling of the glass along the path counts in its top and end. An element's reference is its crystal, relaxed in each functional: white (β) Sn. A rate is (kT/h) exp(−barrier/kT), with that prefactor assumed, for a guest that is already at the start. It ignores the hop back, and so is no rate of diffusion. Neighbours lie within 0.45 Å of the sum of the two covalent radii. Charges and volumes are Bader's, and are null where the program warned of unstable basins at or beside the guest, and for Be, whose charges proved erratic. Moments are Hirshfeld's, and in a host that is otherwise no magnet a small one on the cell alone may be an artefact. atoms_near lists those within 3.6 Å of the guest, by their x, y and z from it in Å. band is at the one k-point, and gives each image's distance of the guest from its start in Å, and its energy in eV. Of the other bands, an unfinished one was usually stopped as too high, so its top is no saddle, and one to no well ends under 0.05 eV below its top. band's_warnings are the program's own codes. estimated_change_at_a_relaxed_volume_eV comes from the pressures and the bulk modulus, and isn't included in any value.", "lab_check": "This missed its check. It rests on three loose measurements of Cu's activation energy, with a mark of 25% on average. The last probably includes the energy of solution, and our mean top over the element is 58% under it. We found no value that we could use for amorphous Ta–N, Ta–Si–N, Ti–Si–N, W–N or a carbide. In 32 scored cases in metallic glasses the same barrier was on average 53% off, and too low in all. So these single hops' barriers and rates shouldn't be taken for those of long-range diffusion. No solution energy was checked.", "known_errors": "Sites differ, so in nitrides and carbides a case's mean solution energy has a standard error of about 0.24 eV (34% of its typical size), and its mean barrier one of 0.23 eV (18%). In other hosts those are 0.16 eV (26%) and 0.18 eV (16%). A missed path leaves a barrier too high, and a missed site leaves a solution energy too high and usually its barrier too low. A settling of the glass that no run exposed counts as binding, and leaves a solution energy too low. The later rounds of the search lowered the first round's top by over 0.1 eV in 161 of 791 voids. In 5% of hops the motion across the top is chiefly the host's, so the barrier of the guest's own step may differ. In 15 cases, a search twice as hard from another seed moved 90 solution energies by a mean of 0.24 eV (31% of their mean size): 22 down and 14 up by over 0.1 eV, and at worst by 2.0. It moved 88 barriers by a mean of 0.29 eV (22% of their mean size): 22 down and 24 up by over 0.1 eV, and at worst by 2.5. It moved those 15 cases' mean barriers by a mean of 0.16 eV (12% of their mean size). Going from the one k-point to the mesh moved 1309 barriers of voids and vacancies by a mean of 0.05 eV (5% of their mean size), and a 3×3×3 mesh then moved 16 voids' barriers by a mean of 0.02 eV (1% of their mean size). VASP's r²SCAN, on the same structures, differed from 23 barriers by a mean of 0.005 eV (0.5% of their mean size). The test of a top's order left 13 voids' barriers unchanged, 12 of them in metallic glasses. Three more, in trial cells of nitrides, gave no comparison, as the repeat found a lower start. No larger cell was tried.", "the_host": {"cells": "3 periodic cells with no surface, chosen from four or five for a low energy and no strong Bragg peak, though so small a cell can be partly ordered or demixed. Learned potentials quenched them from the melt (NEP89, under 1 GPa, at about 600 K/ps; PET-MAD-S 1.6 at about 300 K/ps), with springs to keep hot anions from pairing. The learned PET-MAD-S 1.6 annealed each briefly and kept whichever of 430 or more local disturbances, swaps of unlike atoms among them, lowered it, and r²SCAN relaxed it to about zero stress. Such a glass can still settle further, and a deposited film can be more porous, less pure or crystalline.", "atoms_in_a_cell": {"Hf": 46, "N": 54, "Si": 12}, "in_r²SCAN_without_spin": {"density_g_cm3": 9.89, "one_cell's_rough_bulk_modulus_GPa": 170, "states_at_the_Fermi_level_per_eV_and_atom": 0.15, "mean_Bader_charges_e": {"Hf": 2.19, "N": -1.85, "Si": -0.09}}}, "over_the_voids": {"solution_energy_eV": {"count": 6, "mean": {"r²SCAN": 1.32, "PBEsol": 1.11, "RPBE": 1.42}, "r²SCAN's_range": [0.76, 2.22], "r²SCAN's_standard_error": 0.2, "methods'_agreement_beyond_0.05_eV": {"on_each_member's_sign": {"agree": 6, "disagree": 0}, "on_each_pair's_order": {"agree": 11, "disagree": 3, "too_close_to_tell": 1}}}, "barrier_eV": {"count": 6, "mean": {"r²SCAN": 1.16, "PBEsol": 1.09, "RPBE": 1.04}, "r²SCAN's_range": [0.51, 1.54], "r²SCAN's_standard_error": 0.15, "methods'_agreement_beyond_0.05_eV": {"on_each_member's_sign": {"agree": 6, "disagree": 0}, "on_each_pair's_order": {"agree": 9, "disagree": 2, "too_close_to_tell": 4}}}, "top_over_the_element_eV": {"count": 6, "mean": {"r²SCAN": 2.48, "PBEsol": 2.2, "RPBE": 2.46}, "r²SCAN's_range": [1.99, 2.78], "r²SCAN's_standard_error": 0.15, "methods'_agreement_beyond_0.05_eV": {"on_each_member's_sign": {"agree": 6, "disagree": 0}, "on_each_pair's_order": {"agree": 11, "disagree": 1, "too_close_to_tell": 3}}}}, "voids": [{"cell": 1, "solution_energy_eV": {"r²SCAN": 1.02, "PBEsol": 0.99, "RPBE": 1.13}, "barrier_eV": {"r²SCAN": 0.97, "RPBE": 0.96}, "top_over_the_element_eV": {"r²SCAN": 1.99, "PBEsol": 1.58, "RPBE": 2.09}, "end_over_start_eV": {"r²SCAN": 0.69, "PBEsol": 0.84, "RPBE": 0.61}, "log10_of_the_hop's_rate_per_s": {"100 °C": {"r²SCAN": -0.2, "PBEsol": 4.9, "RPBE": -0.1, "spread": 5.1}, "400 °C": {"r²SCAN": 5.9, "PBEsol": 8.7, "RPBE": 5.9, "spread": 2.8}}, "in_r²SCAN": {"start's_distance_from_the_void_Å": 1.4, "at_the_start": {"neighbours": {"Hf": {"count": 5, "shortest_Å": 2.82, "mean_Å": 3.2}, "Si": {"count": 3, "shortest_Å": 2.55, "mean_Å": 2.64}}, "charge_e": -0.13, "volume_Å³": 25.2, "moment_μB": 0.0, "atoms_near": "Si 0.41 0.40 -2.48; Si -0.03 -2.55 0.66; N 1.28 2.12 0.97; Si 2.17 -1.54 0.65; Hf 0.15 1.22 2.54; Hf -2.12 -1.75 -1.36; Hf 1.67 2.60 -0.97; N -1.41 -0.19 3.04; Hf 1.18 -2.72 -1.71; N -2.87 0.17 -1.91; N 1.48 -0.83 -3.01; Hf 3.06 1.06 1.21; N 0.42 2.19 -2.66"}, "host_atoms_displaced_over_1_Å_at_the_start": {"Hf": 2, "N": 1, "Si": 3}, "rise_in_the_cell's_pressure_on_insertion_GPa": 1.73, "estimated_change_at_a_relaxed_volume_eV": {"solution_energy": -0.09, "barrier": 0.02}, "at_the_top": {"neighbours": {"Hf": {"count": 5, "shortest_Å": 2.94, "mean_Å": 3.19}, "Si": {"count": 3, "shortest_Å": 2.52, "mean_Å": 2.7}}, "charge_e": -0.51, "volume_Å³": 28.5, "moment_μB": 0.0, "atoms_near": "Si -1.46 -2.02 0.37; Si -0.59 0.94 -2.42; Si 2.04 -1.23 1.67; Hf -0.65 1.77 2.25; Hf 2.35 1.59 0.97; N 0.57 2.81 0.91; Hf 0.10 -2.25 -2.04; N 0.43 -0.18 -3.26; Hf 0.73 3.20 -1.06; N 2.59 2.13 -0.99; Hf -2.99 -0.81 -1.69; N 1.25 1.37 3.06"}, "moving_most_across_the_top": "Si, 2.9 Å from the guest", "at_the_end": {"neighbours": {"Hf": {"count": 3, "shortest_Å": 2.8, "mean_Å": 2.94}, "Si": {"count": 2, "shortest_Å": 2.57, "mean_Å": 2.65}}, "charge_e": -0.23, "volume_Å³": 24.6, "moment_μB": 0.0}, "jump_Å": 2.85, "neighbours_left_behind": 4, "other_atoms_that_moved_over_1_Å": ["Si 2.4", "Si 1.6"], "band": [[0.0, 0.0], [0.5, 0.48], [0.6, 0.4], [0.8, 0.63], [0.9, 0.59], [1.1, 0.97], [1.4, 0.53], [2.0, 0.48], [2.3, 0.46], [2.6, 0.72], [2.9, 0.83]], "band's_warnings": ["neb_end_point"], "other_bands'_tops_eV": ["1.23", "1.41", "0.77 (to no well)", "1.68 (unfinished)", "3.12 (unfinished)", "5.36 (unfinished)"], "moved_with_spin": false, "rise_in_the_cell's_pressure_from_start_to_top_GPa": -0.18}}, {"cell": 1, "took_the_site_of_a_host_atom": "Si", "solution_energy_eV": {"r²SCAN": 1.24, "PBEsol": 1.16, "RPBE": 1.27}, "barrier_eV": {"r²SCAN": 1.54, "PBEsol": 1.44, "RPBE": 1.38}, "top_over_the_element_eV": {"r²SCAN": 2.78, "PBEsol": 2.61, "RPBE": 2.65}, "end_over_start_eV": {"r²SCAN": 1.24, "PBEsol": 1.14, "RPBE": 1.17}, "log10_of_the_hop's_rate_per_s": {"100 °C": {"r²SCAN": -7.9, "PBEsol": -6.6, "RPBE": -5.8, "spread": 2.1}, "400 °C": {"r²SCAN": 1.6, "PBEsol": 2.3, "RPBE": 2.8, "spread": 1.2}}, "in_r²SCAN": {"start's_distance_from_the_void_Å": 1.9, "at_the_start": {"neighbours": {"Hf": {"count": 4, "shortest_Å": 2.87, "mean_Å": 3.0}, "Si": {"count": 2, "shortest_Å": 2.56, "mean_Å": 2.56}}, "charge_e": -0.4, "volume_Å³": 25.8, "moment_μB": 0.0, "atoms_near": "Si 2.23 0.97 -0.80; Si 0.32 -0.81 -2.42; Hf -2.18 1.77 -0.60; Hf 0.64 -2.64 1.21; Hf 2.11 0.38 2.15; Si 2.82 -1.27 0.01; N -1.40 -2.71 0.56; Hf -0.52 1.79 2.49; N -3.24 0.03 -0.26; N 0.17 0.04 3.35; N -2.36 1.84 1.59"}, "host_atoms_displaced_over_1_Å_at_the_start": {"N": 1, "Si": 2}, "rise_in_the_cell's_pressure_on_insertion_GPa": 2.24, "estimated_change_at_a_relaxed_volume_eV": {"solution_energy": -0.15, "barrier": -0.1}, "at_the_top": {"neighbours": {"Hf": {"count": 2, "shortest_Å": 2.65, "mean_Å": 3.07}, "Si": {"count": 3, "shortest_Å": 2.46, "mean_Å": 2.54}}, "charge_e": -0.39, "volume_Å³": 27.9, "moment_μB": 0.0, "atoms_near": "Si 1.34 -1.99 -0.56; Si 2.47 0.13 0.62; Si -0.57 1.90 -1.68; Hf -2.29 1.08 0.76; Si 2.70 0.91 -1.99; Hf 0.48 -0.12 -3.46; N -3.35 -0.70 1.09"}, "moving_most_across_the_top": "the guest", "at_the_end": {"neighbours": {"Hf": {"count": 3, "shortest_Å": 2.74, "mean_Å": 2.89}, "Si": {"count": 2, "shortest_Å": 2.46, "mean_Å": 2.53}}, "charge_e": -0.63, "volume_Å³": 27.4, "moment_μB": 0.0}, "jump_Å": 2.21, "neighbours_left_behind": 4, "other_atoms_that_moved_over_1_Å": ["Si 1.3"], "band": [[0.0, 0.0], [0.1, 0.19], [0.2, 0.73], [1.0, 1.26], [1.6, 1.58], [1.9, 1.42], [2.2, 1.26]], "other_bands'_tops_eV": ["1.58", "1.58", "2.03", "1.88 (unfinished)", "2.03 (unfinished)"], "moved_with_spin": false, "rise_in_the_cell's_pressure_from_start_to_top_GPa": 0.65}}, {"cell": 2, "solution_energy_eV": {"r²SCAN": 0.76, "PBEsol": 0.63, "RPBE": 0.94}, "barrier_eV": {"r²SCAN": 1.3, "PBEsol": 0.91, "RPBE": 1.2}, "top_over_the_element_eV": {"r²SCAN": 2.06, "PBEsol": 1.55, "RPBE": 2.14}, "end_over_start_eV": {"r²SCAN": 1.12, "PBEsol": 0.67, "RPBE": 1.09}, "log10_of_the_hop's_rate_per_s": {"100 °C": {"r²SCAN": -4.6, "PBEsol": 0.6, "RPBE": -3.3, "spread": 5.2}, "400 °C": {"r²SCAN": 3.4, "PBEsol": 6.3, "RPBE": 4.2, "spread": 2.9}}, "in_r²SCAN": {"start's_distance_from_the_void_Å": 0.9, "at_the_start": {"neighbours": {"Hf": {"count": 6, "shortest_Å": 2.85, "mean_Å": 3.15}, "N": {"count": 1, "shortest_Å": 2.2, "mean_Å": 2.2}}, "charge_e": -0.57, "volume_Å³": 31.2, "moment_μB": 0.0, "atoms_near": "N 1.04 1.59 -1.12; Hf -2.82 0.38 -0.01; Hf 1.00 -2.57 0.86; N -1.16 -2.65 1.12; Hf 0.61 3.04 0.34; N 1.45 2.01 2.02; Hf -0.46 1.85 -2.65; Hf 0.32 -1.68 -2.80; N -2.39 1.38 -1.99; Hf -1.03 -1.45 3.04; N 2.23 -0.77 -2.64; N 1.14 -1.84 2.80; N 2.87 -2.09 0.18; N -2.94 -0.23 2.01"}, "host_atoms_displaced_over_1_Å_at_the_start": {"Hf": 3, "N": 5}, "rise_in_the_cell's_pressure_on_insertion_GPa": 1.48, "estimated_change_at_a_relaxed_volume_eV": {"solution_energy": -0.07, "barrier": 0.03}, "at_the_top": {"neighbours": {"Hf": {"count": 4, "shortest_Å": 3.06, "mean_Å": 3.13}, "N": {"count": 2, "shortest_Å": 2.15, "mean_Å": 2.18}}, "charge_e": 0.37, "volume_Å³": 27.9, "moment_μB": 0.0, "atoms_near": "N -0.20 1.63 -1.39; N 0.26 1.33 1.74; Hf -1.85 2.41 -0.40; Hf -0.26 -3.02 0.67; N 1.67 -2.63 0.01; Hf 1.53 0.84 -2.58; N 1.00 -1.13 -2.82; Hf 0.71 -0.19 3.15; N -0.08 -2.19 2.56"}, "moving_most_across_the_top": "the guest", "at_the_end": {"neighbours": {"Hf": {"count": 5, "shortest_Å": 2.94, "mean_Å": 3.18}, "N": {"count": 2, "shortest_Å": 2.21, "mean_Å": 2.3}}, "charge_e": 0.27, "volume_Å³": 27.6, "moment_μB": 0.0}, "jump_Å": 1.85, "neighbours_left_behind": 4, "other_atoms_that_moved_over_1_Å": ["Hf 1.1"], "band": [[0.0, 0.0], [0.1, 0.23], [0.1, 0.52], [0.3, 0.91], [0.6, 1.37], [0.7, 1.28], [0.8, 1.08], [0.9, 1.18], [1.3, 1.38], [1.7, 1.24], [1.9, 1.16]], "other_bands'_tops_eV": ["1.56 (unfinished)", "3.33 (unfinished)", "4.11 (unfinished)"], "moved_with_spin": false, "rise_in_the_cell's_pressure_from_start_to_top_GPa": -0.47}}, {"cell": 2, "solution_energy_eV": {"r²SCAN": 2.22, "PBEsol": 2.1, "RPBE": 2.29}, "barrier_eV": {"r²SCAN": 0.51, "RPBE": 0.49}, "top_over_the_element_eV": {"r²SCAN": 2.73, "PBEsol": 2.69, "RPBE": 2.77}, "end_over_start_eV": {"r²SCAN": 0.01, "PBEsol": 0.11, "RPBE": 0.04}, "log10_of_the_hop's_rate_per_s": {"100 °C": {"r²SCAN": 6.0, "PBEsol": 4.9, "RPBE": 6.3, "spread": 1.4}, "400 °C": {"r²SCAN": 9.3, "PBEsol": 8.7, "RPBE": 9.5, "spread": 0.8}}, "in_r²SCAN": {"start's_distance_from_the_void_Å": 2.0, "at_the_start": {"neighbours": {"Hf": {"count": 6, "shortest_Å": 2.76, "mean_Å": 2.96}, "N": {"count": 2, "shortest_Å": 2.37, "mean_Å": 2.45}}, "charge_e": -0.5, "volume_Å³": 27.3, "moment_μB": 0.0, "atoms_near": "N 1.33 1.91 0.46; N -0.92 -2.28 0.61; Hf 2.47 0.73 -1.00; Hf -1.47 -1.95 -1.37; Hf -1.78 -0.91 2.00; Hf 1.26 0.28 2.52; N -0.78 1.24 2.63; Hf -0.52 2.83 1.37; N -0.26 -1.04 -3.13; Hf -3.06 1.21 -0.47; N -2.81 -0.29 -1.89; N 1.97 -1.65 2.42"}, "host_atoms_displaced_over_1_Å_at_the_start": {}, "rise_in_the_cell's_pressure_on_insertion_GPa": 2.13, "estimated_change_at_a_relaxed_volume_eV": {"solution_energy": -0.14, "barrier": -0.08}, "at_the_top": {"neighbours": {"Hf": {"count": 4, "shortest_Å": 2.68, "mean_Å": 2.94}, "N": {"count": 1, "shortest_Å": 2.24, "mean_Å": 2.24}}, "charge_e": -0.42, "volume_Å³": 31.2, "moment_μB": 0.0, "atoms_near": "N -0.35 -0.10 -2.22; Hf 2.25 1.45 0.20; Hf -2.10 -1.64 0.37; Hf -2.15 0.87 -1.98; N 2.92 -0.27 -1.30; N -1.34 -1.92 2.22; N 1.24 2.49 1.69; N 1.61 2.23 -1.82; N -3.29 0.07 -0.46; Hf 1.57 0.27 -2.95; Hf 1.25 0.86 3.26; N -1.37 2.87 -1.68"}, "moving_most_across_the_top": "the guest", "at_the_end": {"neighbours": {"Hf": {"count": 5, "shortest_Å": 2.74, "mean_Å": 2.97}, "N": {"count": 1, "shortest_Å": 2.29, "mean_Å": 2.29}}, "charge_e": -0.6, "volume_Å³": 32.0, "moment_μB": 0.0}, "jump_Å": 2.57, "neighbours_left_behind": 6, "other_atoms_that_moved_over_1_Å": ["N 1.2"], "band": [[0.0, 0.0], [0.5, 0.17], [0.9, 0.11], [0.8, 0.13], [0.7, 0.09], [0.9, 0.23], [1.1, 0.41], [1.4, 0.51], [2.0, 0.29], [2.6, 0.01]], "other_bands'_tops_eV": ["0.82 (unfinished)", "0.82 (unfinished)", "2.62 (unfinished)"], "moved_with_spin": false, "rise_in_the_cell's_pressure_from_start_to_top_GPa": 0.54}}, {"cell": 3, "solution_energy_eV": {"r²SCAN": 1.32, "PBEsol": 1.05, "RPBE": 1.6}, "barrier_eV": {"r²SCAN": 1.33, "PBEsol": 1.35, "RPBE": 0.98}, "top_over_the_element_eV": {"r²SCAN": 2.65, "PBEsol": 2.4, "RPBE": 2.58}, "end_over_start_eV": {"r²SCAN": 0.34, "PBEsol": 0.17, "RPBE": -0.05}, "log10_of_the_hop's_rate_per_s": {"100 °C": {"r²SCAN": -5.1, "PBEsol": -5.3, "RPBE": -0.4, "spread": 4.9}, "400 °C": {"r²SCAN": 3.2, "PBEsol": 3.1, "RPBE": 5.8, "spread": 2.7}}, "host_settled_by_eV": {"r²SCAN": 0.08}, "in_r²SCAN": {"start's_distance_from_the_void_Å": 0.4, "at_the_start": {"neighbours": {"Hf": {"count": 7, "shortest_Å": 2.78, "mean_Å": 3.08}, "N": {"count": 1, "shortest_Å": 2.39, "mean_Å": 2.39}, "Si": {"count": 1, "shortest_Å": 2.92, "mean_Å": 2.92}}, "charge_e": -0.61, "volume_Å³": 25.9, "moment_μB": 0.0, "atoms_near": "N -2.25 -0.23 0.77; Hf 1.03 2.58 0.02; Hf -1.88 -2.04 -0.25; N 1.73 -0.85 -2.06; Si 2.68 0.37 -1.10; Hf -1.27 -0.01 2.63; Hf -0.43 -1.21 -2.79; N -0.10 -2.82 -1.38; N 2.16 -2.10 1.13; Hf 2.75 0.02 1.74; Hf -3.08 0.97 -0.75; N -2.46 -0.69 -2.17; Hf 2.09 -2.54 -0.88; N -0.40 1.91 2.92; N -0.63 1.04 -3.33"}, "host_atoms_displaced_over_1_Å_at_the_start": {"N": 1}, "rise_in_the_cell's_pressure_on_insertion_GPa": 0.4, "estimated_change_at_a_relaxed_volume_eV": {"solution_energy": 0.01, "barrier": -0.1}, "at_the_top": {"neighbours": {"Hf": {"count": 5, "shortest_Å": 2.61, "mean_Å": 3.04}, "N": {"count": 1, "shortest_Å": 2.02, "mean_Å": 2.02}, "Si": {"count": 1, "shortest_Å": 2.63, "mean_Å": 2.63}}, "charge_e": -0.27, "volume_Å³": 25.7, "moment_μB": 0.0, "cell's_moment_μB": 0.4, "atoms_near": "N -0.20 -1.48 -1.36; Hf -0.63 2.23 1.19; Si 2.40 -0.68 -0.84; Hf 0.62 -2.87 0.06; Hf 1.41 -0.40 2.64; Hf 1.13 2.30 -1.80; Si -1.69 2.09 -1.62; N 1.12 1.82 2.42; N 0.61 -2.48 2.10; N -2.24 0.60 -2.44; Hf -2.07 -1.85 -2.11; N 0.85 0.79 -3.35"}, "moving_most_across_the_top": "Si, 2.6 Å from the guest", "at_the_end": {"neighbours": {"Hf": {"count": 6, "shortest_Å": 2.95, "mean_Å": 3.12}, "N": {"count": 1, "shortest_Å": 2.15, "mean_Å": 2.15}, "Si": {"count": 1, "shortest_Å": 2.65, "mean_Å": 2.65}}, "charge_e": -0.36, "volume_Å³": 27.1, "moment_μB": 0.0}, "jump_Å": 2.98, "neighbours_left_behind": 5, "other_atoms_that_moved_over_1_Å": ["Si 2.7"], "band": [[0.0, 0.0], [0.0, 0.02], [0.1, -0.05], [0.2, 0.13], [0.6, 0.82], [1.0, 1.36], [1.4, 1.4], [1.8, 1.42], [2.2, 1.16], [2.6, 0.53], [3.0, 0.33]], "band's_warnings": ["neb_end_point"], "other_bands'_tops_eV": ["1.52", "1.75 (unfinished)", "2.03 (unfinished)", "3.65 (unfinished)"], "moved_with_spin": false, "rise_in_the_cell's_pressure_from_start_to_top_GPa": 1.86}}, {"cell": 3, "doubts": ["Some of these results are doubtful; see the notes after them."], "solution_energy_eV": {"r²SCAN": 1.34, "PBEsol": 0.71, "RPBE": 1.3}, "barrier_eV": {"r²SCAN": 1.34, "PBEsol": 1.66, "RPBE": 1.25}, "top_over_the_element_eV": {"r²SCAN": 2.68, "PBEsol": 2.37, "RPBE": 2.54}, "end_over_start_eV": {"r²SCAN": 1.15, "PBEsol": 1.09, "RPBE": 1.13}, "log10_of_the_hop's_rate_per_s": {"100 °C": {"r²SCAN": -5.2, "PBEsol": -9.5, "RPBE": -4.0, "spread": 5.5}, "400 °C": {"r²SCAN": 3.1, "PBEsol": 0.7, "RPBE": 3.8, "spread": 3.1}}, "in_r²SCAN": {"start's_distance_from_the_void_Å": 1.4, "at_the_start": {"neighbours": {"Hf": {"count": 6, "shortest_Å": 2.86, "mean_Å": 3.09}, "N": {"count": 1, "shortest_Å": 2.14, "mean_Å": 2.14}, "Si": {"count": 1, "shortest_Å": 2.6, "mean_Å": 2.6}}, "charge_e": -0.16, "volume_Å³": 24.6, "moment_μB": 0.0, "atoms_near": "N 1.39 -1.39 -0.86; Si 1.81 1.73 -0.70; Hf -0.94 1.67 -2.13; Hf -0.78 2.57 1.23; Hf -0.04 -0.47 2.93; N 0.00 -2.41 1.83; N -2.41 1.88 -0.38; N -1.64 -2.58 -0.67; Hf -2.17 -2.01 1.28; Hf 0.40 -3.21 -0.14; Hf 2.00 -0.20 -2.60; Si 3.04 -1.68 -0.41; N 0.23 0.45 -3.51"}, "host_atoms_displaced_over_1_Å_at_the_start": {"Hf": 3, "Si": 2}, "rise_in_the_cell's_pressure_on_insertion_GPa": 1.65, "estimated_change_at_a_relaxed_volume_eV": {"solution_energy": -0.07, "barrier": -0.07}, "at_the_top": {"neighbours": {"Hf": {"count": 5, "shortest_Å": 2.87, "mean_Å": 3.03}, "Si": {"count": 1, "shortest_Å": 2.53, "mean_Å": 2.53}}, "charge_e": -1.0, "volume_Å³": 30.6, "moment_μB": 0.0, "atoms_near": "Si 2.16 1.01 0.84; Hf -2.28 -0.08 -1.74; Hf -2.28 0.76 1.73; Hf 0.68 -1.90 -2.19; N 0.05 -2.93 -0.52; N -0.67 2.02 2.11; Hf 1.35 1.39 -2.50; Hf -0.44 3.15 0.21; N 2.12 0.38 2.54; N -1.09 -1.13 -3.06"}, "moving_most_across_the_top": "N, 3.8 Å from the guest", "at_the_end": {"neighbours": {"Hf": {"count": 5, "shortest_Å": 2.79, "mean_Å": 3.06}, "Si": {"count": 1, "shortest_Å": 2.55, "mean_Å": 2.55}}, "charge_e": -0.88, "volume_Å³": 29.8, "moment_μB": 0.0}, "jump_Å": 1.82, "neighbours_left_behind": 4, "other_atoms_that_moved_over_1_Å": ["Si 2.0", "Hf 2.0", "N 1.5", "N 1.2"], "band": [[0.0, 0.0], [0.4, 0.17], [0.5, 0.51], [0.5, 0.43], [1.2, 0.67], [1.3, 0.54], [1.3, 0.53], [1.8, 0.67], [2.1], [2.1, 1.27], [1.8, 1.29]], "band's_warnings": ["neb_end_point"], "other_bands'_tops_eV": ["3.44", "3.44", "3.97 (unfinished)"], "moved_with_spin": false, "rise_in_the_cell's_pressure_from_start_to_top_GPa": 0.64}, "notes_on_the_results": {"doubts": ["The motion across the top is chiefly that of other atoms, so the barrier of the hopping atom's own step may differ."]}}], "run_times": ["a search for paths on the learned potential PET-MAD-S 1.6 (113 atoms): 3,733 s on 16 vCPUs (Intel Xeon).", "r²SCAN relaxations and elastic bands in our DFT code, for a guest in a void, 23 runs (113 atoms): 24 to 133 s each on one H100.", "searches for saddles and their ends with a learned potential, and not DFT, 11 runs (113 atoms): 29 to 150 s each on one shared H100.", "a search for paths on the learned potential PET-MAD-S 1.6, 4 runs (113 atoms): 1,071 to 2,695 s each on 4 vCPUs (AMD EPYC, AMD EPYC 9755, Intel Xeon).", "searches for lower electronic states, and single points in r²SCAN, PBEsol and RPBE, in our DFT code, 10 runs (112 to 113 atoms): 42 to 189 s each on one H100.", "r²SCAN relaxation of an element's crystal in our DFT code (2 atoms): 33 s on 8 vCPUs (AMD EPYC).", "PBEsol relaxation of an element's crystal in our DFT code (2 atoms): 26 s on 8 vCPUs (AMD EPYC).", "RPBE relaxation of an element's crystal in our DFT code (2 atoms): 28 s on 8 vCPUs (AMD EPYC)."]}